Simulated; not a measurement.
{"material": "amorphous SiO₂/largely crystalline HfO₂ with an oxide layer of 75% Sn and 25% Y", "family": "dipole layers between amorphous silica and largely crystalline hafnia", "design": {"dopant": "Sn", "codopant": "Y", "share": 25}, "added_cations_1e14_per_cm2": {"Sn": 5.44, "Y": 1.81}, "method": "Learned potentials made this structure. NEP89 quenched the two films, and PET-MAD relaxed them, and then, with every mass set to 25 u, melted the middle of the stack at 5000 K, held it at 3200 K for 4.5 ps, cooled it to 1400 K in 9 ps and then to 100 K, and relaxed it. r²SCAN at 500 eV (PAW, Γ point, dipole correction) then relaxed it for up to 12 steps, towards 0.12 eV/Å. Atoms tagged 0 stayed where the potentials put them, and those tagged 2 moved as one body. The undoped stacks' and crystalline oxides' values were calculated beforehand in the DFT code, with the same PAW files. A threshold shift is the vacuum step of a blank, which is the same stack with a layer of HfO₂, less this stack's.", "check_against_measurements": "This method missed its check: for six elements, differences between mean shifts were 0.32 V off, where 0.25 was allowed and predicting no change gives 0.44. That supports a large change's direction, and not its size. The other quantities are unchecked. No measured shift was compared for Sn. Measured with Y alone, in other stacks: −0.14 V for 0.1 nm of its oxide, and −0.22 V for 0.7 nm (Zheng et al., IEEE Transactions on Electron Devices, 2022).", "limits": "There is no silicon channel, gate metal or fixed charge, and the layer was put at the interface by hand. The potentials have no explicit long-range electrostatics. PET-MAD's energies favour large dipoles more than r²SCAN's do, so it probably exaggerates differences between layers. The slab's free faces can set its gap. The melt's height is fixed by an assumed volume for each oxide, which the added thickness mostly repeats.", "note": "This is one small glass. Its step scatters from glass to glass by 0.6 to 1.2 V, depending on the layer, so only the mean of many is a prediction. A state's shares are as the DFT code divides it among the atoms, and another division would give other shares.", "zero_of_the_shifts": "The blank only adds HfO₂ to HfO₂, which should shift nothing, yet its vacuum step lies 0.26 ± 0.05 V from that of the stack with no layer, for an unknown cause. So the zero of these shifts is unsure by about that much, and those from the blank were mostly more negative than the measured ones. This layer's mean shift is negative from the blank and positive from the stack with no layer, so the calculation doesn't show which way it moves a threshold.", "threshold_shift_of_all_cells_V": {"mean": -0.056, "standard_error": 0.067, "cells": 123, "mean_from_the_stack_with_no_layer": 0.187}, "r2SCAN": {"vacuum_step_hafnia_less_silica_eV": -2.103, "slab_gap_eV": 3.25, "highest_filled_state_shares": {"O": 0.95, "Si": 0.0, "Hf": 0.02, "Y": 0.0, "Sn": 0.02}, "lowest_empty_state_shares": {"O": 0.59, "Si": 0.03, "Hf": 0.06, "Y": 0.01, "Sn": 0.3}, "threshold_shift_V": 0.198, "largest_force_left_eV_per_angstrom": 0.114, "dopants": {"Sn": {"effective_coordination_number": 5.11, "oxygen_bond_angstrom": 2.041, "share_of_its_oxygens_on_Si": 0.44, "share_of_its_oxygens_on_Hf": 0.56}, "Y": {"effective_coordination_number": 4.69, "oxygen_bond_angstrom": 2.25, "share_of_its_oxygens_on_Si": 0.7, "share_of_its_oxygens_on_Hf": 0.3}}, "Si_O_Si_bridges": 40, "oxygens_on_one_Si": 16, "O_O_bonds": 0}, "structure_from_the_learned_potentials": {"cell_angstrom": [10.5, 10.5, 30.0], "elements": "O O O O O Si O Si O O O O Si O Si O Si O Si O O O O Si O Si Si Si O Si O O O Si O Si Si O Si Si O O Si O O Si O Si O O O O O O O Si Si O O O O Si O O O O O O Si O O Si O Hf O O O O Hf Hf O O Hf O O Hf O O Hf O Hf O O O O O Hf O Hf O O O O O O O Hf O O O Hf Hf Hf O O Hf O Hf Hf O O O Hf Hf Hf O O O O O O Hf Hf Hf O O Hf O O O O O O Hf O O O O O Y O O O O Sn O Sn O Sn Sn Y Sn Sn O O O O", "tags": "00010111010101100110000000010110111000000010110111001100010111111011110112222121121122112121222212112222122121122112121222111122211211121111121211111111111111111111111", "positions_angstrom": [[1.98, 3.914, 8.247], [7.871, 2.614, 8.365], [5.545, 5.747, 6.869], [5.257, 8.309, 10.799], [4.013, 0.08, 6.289], [5.252, 1.583, 11.97], [3.391, 4.149, 10.832], [2.009, 4.399, 11.597], [9.98, 6.447, 5.487], [7.242, 9.56, 16.608], [4.756, 4.007, 8.636], [0.964, 1.204, 14.192], [0.583, 4.335, 8.976], [7.253, 9.767, 10.185], [4.127, 9.147, 11.63], [0.914, 9.46, 9.226], [7.845, 2.907, 6.75], [6.749, 0.922, 12.338], [2.052, 10.389, 9.865], [8.814, 4.104, 6.228], [8.344, 1.584, 5.914], [6.611, 7.559, 8.546], [1.002, 4.284, 5.833], [5.262, 9.753, 6.905], [1.362, 9.98, 6.712], [8.335, 0.04, 6.437], [10.143, 5.045, 6.327], [0.722, 7.644, 14.808], [5.351, 8.254, 6.281], [7.267, 4.955, 11.362], [1.963, 0.321, 16.929], [2.798, 0.661, 8.54], [6.988, 3.868, 12.565], [7.887, 0.283, 11.3], [4.533, 2.434, 13.109], [9.176, 7.733, 6.125], [5.084, 4.227, 7.067], [10.095, 8.07, 7.422], [2.203, 3.553, 6.659], [0.196, 9.522, 7.778], [6.27, 3.27, 6.499], [4.989, 9.603, 8.492], [2.72, 9.999, 15.657], [9.394, 0.018, 7.692], [8.667, 1.477, 10.53], [4.839, 3.93, 10.214], [2.123, 1.965, 6.354], [2.73, 5.426, 14.358], [1.327, 0.866, 10.932], [5.823, 5.122, 10.665], [6.756, 10.362, 6.776], [8.835, 9.25, 5.508], [3.965, 8.525, 13.098], [2.246, 5.449, 12.793], [10.26, 2.956, 9.149], [2.582, 0.539, 6.941], [6.294, 7.138, 6.998], [2.846, 9.213, 10.657], [7.734, 7.048, 6.318], [7.876, 6.307, 11.893], [8.3, 4.201, 10.349], [8.145, 3.426, 13.593], [9.391, 2.865, 12.762], [1.599, 2.994, 12.347], [5.428, 2.462, 10.62], [10.331, 5.324, 7.93], [6.822, 8.479, 14.065], [0.932, 4.887, 10.47], [8.743, 2.832, 9.659], [4.017, 9.024, 16.053], [3.7, 4.014, 6.25], [6.062, 8.802, 9.496], [8.88, 9.928, 20.562], [1.9, 7.316, 22.985], [5.397, 0.633, 24.513], [0.149, 0.946, 22.687], [5.396, 3.44, 24.451], [6.917, 5.471, 19.456], [8.9, 2.066, 22.98], [2.235, 0.837, 18.956], [5.925, 7.265, 16.449], [1.897, 0.633, 24.508], [3.513, 3.622, 20.306], [9.454, 10.303, 15.606], [5.401, 8.693, 24.459], [5.4, 7.317, 22.99], [5.357, 0.852, 16.939], [1.704, 9.926, 20.22], [3.65, 9.982, 24.085], [1.868, 7.502, 20.827], [0.151, 9.984, 24.083], [4.24, 5.998, 14.524], [3.649, 0.947, 22.693], [8.9, 5.88, 24.51], [5.395, 5.879, 24.513], [7.153, 8.725, 22.508], [10.482, 1.274, 16.537], [0.149, 6.199, 22.691], [5.356, 2.614, 17.731], [4.513, 7.567, 18.608], [1.898, 5.88, 24.506], [3.649, 6.2, 22.69], [1.896, 3.44, 24.446], [7.149, 6.201, 22.698], [3.893, 9.983, 18.967], [3.643, 3.47, 22.496], [0.147, 4.729, 24.075], [5.385, 2.971, 20.956], [0.149, 8.72, 22.505], [8.619, 1.862, 17.389], [0.323, 3.332, 20.251], [3.645, 4.73, 24.077], [5.398, 2.065, 22.984], [6.652, 10.152, 19.245], [9.228, 4.625, 20.295], [7.151, 9.983, 24.089], [6.382, 4.154, 16.835], [1.898, 2.065, 22.977], [7.249, 8.612, 20.404], [1.902, 8.691, 24.454], [8.898, 3.441, 24.449], [0.144, 3.471, 22.492], [8.936, 6.19, 19.066], [5.454, 9.374, 17.59], [0.11, 8.749, 20.339], [2.745, 3.91, 14.968], [7.147, 3.474, 22.498], [7.149, 0.951, 22.699], [8.901, 8.692, 24.462], [3.454, 0.6, 14.76], [9.872, 7.572, 15.794], [7.147, 4.73, 24.082], [7.236, 3.714, 20.451], [3.565, 8.44, 20.244], [8.896, 7.396, 20.894], [8.904, 0.634, 24.51], [9.056, 8.807, 17.114], [1.773, 4.608, 20.07], [2.014, 2.137, 20.826], [9.879, 10.279, 18.23], [8.822, 2.197, 20.701], [3.658, 8.723, 22.503], [10.284, 7.691, 18.646], [8.9, 7.319, 22.99], [9.028, 10.394, 12.428], [1.583, 8.997, 15.114], [4.481, 4.497, 18.67], [4.44, 0.241, 11.671], [3.661, 2.218, 18.825], [8.534, 6.942, 13.768], [8.435, 4.776, 14.519], [0.61, 2.104, 18.613], [10.238, 3.034, 15.846], [5.42, 7.823, 20.934], [0.094, 1.353, 12.4], [7.642, 2.375, 14.761], [2.722, 2.24, 13.93], [1.698, 6.388, 15.164], [8.336, 0.884, 19.159], [8.407, 3.697, 16.331], [7.535, 0.103, 14.661], [5.625, 5.954, 17.918], [5.026, 7.78, 14.634], [7.672, 7.798, 18.525], [8.983, 5.188, 17.448], [6.835, 2.399, 19.002], [0.021, 7.559, 13.383]]}, "structure_after_r2SCAN": {"cell_angstrom": [10.5, 10.5, 30.0], "elements": "O O O O O Si O Si O O O O Si O Si O Si O Si O O O O Si O Si Si Si O Si O O O Si O Si Si O Si Si O O Si O O Si O Si O O O O O O O Si Si O O O O Si O O O O O O Si O O Si O Hf O O O O Hf Hf O O Hf O O Hf O O Hf O Hf O O O O O Hf O Hf O O O O O O O Hf O O O Hf Hf Hf O O Hf O Hf Hf O O O Hf Hf Hf O O O O O O Hf Hf Hf O O Hf O O O O O O Hf O O O O O Y O O O O Sn O Sn O Sn Sn Y Sn Sn O O O O", "tags": "00010111010101100110000000010110111000000010110111001100010111111011110112222121121122112121222212112222122121122112121222111122211211121111121211111111111111111111111", "positions_angstrom": [[1.98, 3.914, 8.247], [7.871, 2.614, 8.365], [5.545, 5.747, 6.869], [5.271, 8.331, 10.791], [4.013, 0.08, 6.289], [5.347, 1.612, 11.91], [3.447, 4.082, 10.801], [2.084, 4.424, 11.55], [9.98, 6.447, 5.487], [7.538, 9.586, 16.492], [4.756, 4.007, 8.636], [1.144, 1.232, 14.149], [0.583, 4.335, 8.976], [7.29, 9.755, 10.189], [4.166, 9.206, 11.608], [0.914, 9.46, 9.226], [7.845, 2.907, 6.75], [6.814, 0.929, 12.33], [2.06, 10.391, 9.852], [8.814, 4.104, 6.228], [8.344, 1.584, 5.914], [6.611, 7.559, 8.546], [1.002, 4.284, 5.833], [5.262, 9.753, 6.905], [1.362, 9.98, 6.712], [8.335, 0.04, 6.437], [10.143, 5.045, 6.327], [0.981, 7.723, 14.663], [5.351, 8.254, 6.281], [7.315, 5.02, 11.322], [2.269, 0.374, 16.828], [2.798, 0.661, 8.54], [7.09, 3.955, 12.554], [7.944, 0.282, 11.283], [4.656, 2.521, 13.019], [9.176, 7.733, 6.125], [5.084, 4.227, 7.067], [10.095, 8.07, 7.422], [2.203, 3.553, 6.659], [0.196, 9.522, 7.778], [6.27, 3.27, 6.499], [4.989, 9.603, 8.492], [2.983, 10.061, 15.54], [9.394, 0.018, 7.692], [8.676, 1.484, 10.506], [4.909, 3.94, 10.2], [2.123, 1.965, 6.354], [2.96, 5.492, 14.255], [1.355, 0.909, 10.892], [5.851, 5.162, 10.665], [6.756, 10.362, 6.776], [8.835, 9.25, 5.508], [4.072, 8.631, 13.104], [2.415, 5.488, 12.714], [10.26, 2.956, 9.149], [2.582, 0.539, 6.941], [6.294, 7.138, 6.998], [2.847, 9.241, 10.688], [7.734, 7.048, 6.318], [7.947, 6.381, 11.813], [8.321, 4.237, 10.31], [8.306, 3.529, 13.508], [9.493, 2.905, 12.631], [1.668, 3.042, 12.339], [5.576, 2.495, 10.574], [10.331, 5.324, 7.93], [7.02, 8.584, 13.936], [0.969, 4.898, 10.463], [8.744, 2.843, 9.651], [4.295, 9.12, 15.944], [3.7, 4.014, 6.25], [6.08, 8.811, 9.486], [9.262, 10.0, 20.407], [2.298, 7.398, 22.843], [5.796, 0.715, 24.371], [0.548, 1.028, 22.544], [5.795, 3.522, 24.309], [7.304, 5.54, 19.341], [9.299, 2.148, 22.838], [2.615, 0.935, 18.82], [6.191, 7.332, 16.305], [2.296, 0.715, 24.366], [3.921, 3.69, 20.152], [9.689, 10.415, 15.488], [5.8, 8.775, 24.317], [5.799, 7.399, 22.848], [5.739, 0.935, 16.74], [2.071, 10.0, 20.058], [4.049, 10.064, 23.942], [2.256, 7.583, 20.688], [0.55, 10.066, 23.94], [4.48, 6.052, 14.371], [4.048, 1.03, 22.551], [9.299, 5.963, 24.368], [5.794, 5.962, 24.371], [7.552, 8.807, 22.366], [10.801, 1.347, 16.388], [0.548, 6.282, 22.549], [5.726, 2.698, 17.541], [4.879, 7.661, 18.491], [2.297, 5.962, 24.364], [4.048, 6.282, 22.548], [2.294, 3.522, 24.304], [7.548, 6.283, 22.556], [4.278, 10.096, 18.857], [4.042, 3.552, 22.354], [0.546, 4.811, 23.933], [5.779, 3.01, 20.825], [0.548, 8.802, 22.363], [8.987, 2.0, 17.291], [0.728, 3.403, 20.106], [4.044, 4.812, 23.935], [5.797, 2.148, 22.842], [7.02, 10.218, 19.106], [9.629, 4.672, 20.093], [7.549, 10.065, 23.947], [6.748, 4.282, 16.721], [2.297, 2.147, 22.835], [7.627, 8.679, 20.258], [2.301, 8.773, 24.312], [9.297, 3.524, 24.307], [0.543, 3.553, 22.35], [9.321, 6.272, 18.914], [5.76, 9.446, 17.449], [0.487, 8.826, 20.194], [2.974, 3.99, 14.896], [7.546, 3.556, 22.356], [7.548, 1.033, 22.557], [9.3, 8.774, 24.32], [3.66, 0.702, 14.652], [10.12, 7.667, 15.628], [7.546, 4.813, 23.94], [7.619, 3.769, 20.303], [3.937, 8.541, 20.115], [9.285, 7.468, 20.751], [9.303, 0.716, 24.368], [9.366, 8.905, 16.967], [2.176, 4.664, 19.946], [2.425, 2.192, 20.678], [10.213, 10.382, 18.069], [9.191, 2.26, 20.565], [4.057, 8.806, 22.361], [10.638, 7.791, 18.493], [9.299, 7.401, 22.848], [9.101, 10.428, 12.42], [1.822, 9.075, 15.025], [4.87, 4.598, 18.559], [4.493, 0.3, 11.591], [4.051, 2.312, 18.643], [8.77, 7.075, 13.589], [8.707, 4.883, 14.373], [1.0, 2.198, 18.466], [10.56, 3.121, 15.696], [5.805, 7.906, 20.797], [0.193, 1.384, 12.389], [7.871, 2.489, 14.704], [2.868, 2.329, 13.854], [1.957, 6.482, 15.066], [8.69, 0.964, 19.018], [8.762, 3.816, 16.192], [7.714, 0.213, 14.603], [6.013, 6.049, 17.807], [5.254, 7.836, 14.509], [8.013, 7.842, 18.388], [9.34, 5.32, 17.276], [7.166, 2.466, 18.857], [0.298, 7.636, 13.23]]}, "run_times": ["melt and quench of 2 cells with the learned potential PET-MAD, 64 runs (167 atoms): 2,192 to 5,399 s each on 4 vCPUs (AMD EPYC, Intel Xeon).", "r²SCAN relaxation, 127 runs (167 atoms): 117 to 1,279 s each on 16 vCPUs (AMD EPYC, Intel Xeon).", "HSE06 single point, 4 runs (167 atoms): 496 to 995 s each on 16 vCPUs (AMD EPYC, Intel Xeon)."]}